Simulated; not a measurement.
{"material": "amorphous Hf₀.₇In₀.₃O₁.₈₅ on GaN", "family": "amorphous insulators on GaN and silicon carbide", "design": {"channel": "GaN", "host": "Hf", "guest": "In", "share": 0.3, "nitrogen": 0}, "what": "one periodic stack of amorphous Hf₀.₇In₀.₃O₁.₈₅ and GaN(0001), with two interfaces", "formula": "Ga120Hf28In12H18N120O83", "method": "Quenched from the melt with the learned potential PET-MAD, and partly relaxed in r²SCAN with the channel's inner planes held. The barriers use this stack's line-up, HSE06 edges for the channel, and dielectric-dependent PBE0 edges for the vibrating glass. The channel is two mirrored halves, whose backs are capped with hydrogen and face each other across a gap.", "check_against_measurements": {"summary": "Barriers for holes were compared with 18 photoemission values from three groups, mostly of simple oxides on GaN. A change of insulator within one group's values was 0.63 eV off, against 1.03 eV for predicting no change, but among the metal oxides alone it was hardly better than predicting no change. Barriers for electrons failed the same check (1.6 eV off, no better than no change), and oxynitrides, the interface's own dipole and the other properties are unchecked.", "properties": {"barrier for holes": {"bar": "missed, with an error in a change of 0.63 eV, where 0.5 was allowed and predicting no change gives 1.03", "least_change_taken_as_resolved": "0.65 eV"}}, "failed": {"barrier for electrons": "an error in a change of 1.63 eV, against a bar of 0.50 and 1.60 for predicting no change"}}, "known_limit": "Against 12 measured cases on GaN and SiC, ten of this method's conduction edges were within about 0.8 eV, as often high as low. MgO's was about 3 eV too low, and that of an oxide of Al and Ti 1.5 eV too high. So a change in the barrier for electrons between insulators was no better than predicting none.", "caveats": ["By our own rule, a cell is partly crystallised if its cations' strongest Bragg peak is over half a perfect crystal's. Glassy ones have 0.15 to 0.4 of it, and some lie between.", "The hybrid's gaps of these glasses can miss those of real films by about 2 eV either way. Silica's is 9.9 eV against a measured 8.9 (Afanas'ev and Stesmans, 2000), and MgO's barriers on GaN are 2.3 eV for holes and 0.1 for electrons, against a measured 1.2 and 2.8 (Supardan and colleagues, 2019)."], "against_photoemission": "This very pair wasn't compared. In the check's HfO₂ on GaN, the barrier for holes is 0.31 eV above the median of 2 series of measurements (whose values span 1.3 eV). This design may miss by another amount.", "quench_ps": 13.8, "partly_crystallised": false, "strongest_bragg_peak_of_the_cations": 0.385, "barriers_ev": {"electrons": 0.476, "holes": 1.248}, "r2scan_gap_at_one_k_point_ev": 2.22, "largest_force_left_ev_angstrom": 0.042, "structure_from_learned_potential": {"lattice_angstrom": [[9.567, 5.524, 0.0], [-9.567, 5.524, 0.0], [0.0, 0.0, 46.4]], "sites_fractional": [["Ga", 0.9949, 0.4968, 0.6052], ["Ga", 0.1652, 0.8311, 0.6049], ["Ga", 0.9952, 0.9955, 0.6039], ["Ga", 0.1658, 0.331, 0.6029], ["Ga", 0.3307, 0.6618, 0.6035], ["Ga", 0.3289, 0.1615, 0.6039], ["Ga", 0.4985, 0.497, 0.6039], ["Ga", 0.666, 0.8315, 0.6045], ["Ga", 0.4992, 0.9988, 0.6037], ["Ga", 0.6639, 0.3296, 0.6055], ["Ga", 0.8322, 0.662, 0.6055], ["Ga", 0.8305, 0.1635, 0.6043], ["N", 0.1632, 0.6637, 0.5912], ["N", 0.3294, 0.9955, 0.5901], ["N", 0.1621, 0.162, 0.5902], ["N", 0.3327, 0.4973, 0.5897], ["N", 0.498, 0.8296, 0.5912], ["N", 0.4968, 0.329, 0.5914], ["N", 0.6674, 0.6642, 0.5912], ["N", 0.8315, 0.9969, 0.59], ["N", 0.6654, 0.1659, 0.5905], ["N", 0.8305, 0.4973, 0.5908], ["N", 0.9978, 0.8295, 0.5915], ["N", 0.9986, 0.3328, 0.5914], ["Ga", 0.1659, 0.6663, 0.5489], ["Ga", 0.3326, 0.9992, 0.5485], ["Ga", 0.1661, 0.1657, 0.5485], ["Ga", 0.3335, 0.4998, 0.5482], ["Ga", 0.5001, 0.833, 0.5488], ["Ga", 0.5, 0.3327, 0.549], ["Ga", 0.6673, 0.6666, 0.549], ["Ga", 0.8332, 0.9996, 0.5485], ["Ga", 0.6667, 0.167, 0.5488], ["Ga", 0.8329, 0.4997, 0.5489], ["Ga", 0.9997, 0.8326, 0.549], ["Ga", 0.9996, 0.3336, 0.549], ["N", 0.0, 0.5, 0.5349], ["N", 0.1667, 0.8333, 0.5349], ["N", 0.0, 0.0, 0.5349], ["N", 0.1667, 0.3333, 0.5349], ["N", 0.3333, 0.6667, 0.5349], ["N", 0.3333, 0.1667, 0.5349], ["N", 0.5, 0.5, 0.5349], ["N", 0.6667, 0.8333, 0.5349], ["N", 0.5, 0.0, 0.5349], ["N", 0.6667, 0.3333, 0.5349], ["N", 0.8333, 0.6667, 0.5349], ["N", 0.8333, 0.1667, 0.5349], ["Ga", 0.0, 0.5, 0.4927], ["Ga", 0.1667, 0.8333, 0.4927], ["Ga", 0.0, 0.0, 0.4927], ["Ga", 0.1667, 0.3333, 0.4927], ["Ga", 0.3333, 0.6667, 0.4927], ["Ga", 0.3333, 0.1667, 0.4927], ["Ga", 0.5, 0.5, 0.4927], ["Ga", 0.6667, 0.8333, 0.4927], ["Ga", 0.5, 0.0, 0.4927], ["Ga", 0.6667, 0.3333, 0.4927], ["Ga", 0.8333, 0.6667, 0.4927], ["Ga", 0.8333, 0.1667, 0.4927], ["N", 0.1667, 0.6667, 0.4789], ["N", 0.3333, 1.0, 0.4789], ["N", 0.1667, 0.1667, 0.4789], ["N", 0.3333, 0.5, 0.4789], ["N", 0.5, 0.8333, 0.4789], ["N", 0.5, 0.3333, 0.4789], ["N", 0.6667, 0.6667, 0.4789], ["N", 0.8333, 1.0, 0.4789], ["N", 0.6667, 0.1667, 0.4789], ["N", 0.8333, 0.5, 0.4789], ["N", 0.0, 0.8333, 0.4789], ["N", 1.0, 0.3333, 0.4789], ["Ga", 0.1667, 0.6667, 0.4368], ["Ga", 0.3333, 1.0, 0.4368], ["Ga", 0.1667, 0.1667, 0.4368], ["Ga", 0.3333, 0.5, 0.4368], ["Ga", 0.5, 0.8333, 0.4368], ["Ga", 0.5, 0.3333, 0.4368], ["Ga", 0.6667, 0.6667, 0.4368], ["Ga", 0.8333, 1.0, 0.4368], ["Ga", 0.6667, 0.1667, 0.4368], ["Ga", 0.8333, 0.5, 0.4368], ["Ga", 0.0, 0.8333, 0.4368], ["Ga", 1.0, 0.3333, 0.4368], ["N", 0.0, 0.5, 0.423], ["N", 0.1667, 0.8333, 0.423], ["N", 0.0, 0.0, 0.423], ["N", 0.1667, 0.3333, 0.423], ["N", 0.3333, 0.6667, 0.423], ["N", 0.3333, 0.1667, 0.423], ["N", 0.5, 0.5, 0.423], ["N", 0.6667, 0.8333, 0.423], ["N", 0.5, 0.0, 0.423], ["N", 0.6667, 0.3333, 0.423], ["N", 0.8333, 0.6667, 0.423], ["N", 0.8333, 0.1667, 0.423], ["Ga", 0.0, 0.5, 0.3808], ["Ga", 0.1667, 0.8333, 0.3808], ["Ga", 0.0, 0.0, 0.3808], ["Ga", 0.1667, 0.3333, 0.3808], ["Ga", 0.3333, 0.6667, 0.3808], ["Ga", 0.3333, 0.1667, 0.3808], ["Ga", 0.5, 0.5, 0.3808], ["Ga", 0.6667, 0.8333, 0.3808], ["Ga", 0.5, 0.0, 0.3808], ["Ga", 0.6667, 0.3333, 0.3808], ["Ga", 0.8333, 0.6667, 0.3808], ["Ga", 0.8333, 0.1667, 0.3808], ["N", 0.1667, 0.6667, 0.367], ["N", 0.3333, 1.0, 0.367], ["N", 0.1667, 0.1667, 0.367], ["N", 0.3333, 0.5, 0.367], ["N", 0.5, 0.8333, 0.367], ["N", 0.5, 0.3333, 0.367], ["N", 0.6667, 0.6667, 0.367], ["N", 0.8333, 1.0, 0.367], ["N", 0.6667, 0.1667, 0.367], ["N", 0.8333, 0.5, 0.367], ["N", 0.0, 0.8333, 0.367], ["N", 1.0, 0.3333, 0.367], ["H", 0.3333, 1.0, 0.345], ["H", 0.1667, 0.1667, 0.345], ["H", 0.3333, 0.5, 0.345], ["H", 0.5, 0.8333, 0.345], ["H", 0.6667, 0.6667, 0.345], ["H", 0.6667, 0.1667, 0.345], ["H", 0.8333, 0.5, 0.345], ["H", 0.0, 0.8333, 0.345], ["H", 1.0, 0.3333, 0.345], ["Ga", 0.9989, 0.5013, 0.9992], ["Ga", 0.1687, 0.8361, 0.9994], ["Ga", 0.9994, 0.0002, 0.0001], ["Ga", 0.1651, 0.3371, 0.0009], ["Ga", 0.3337, 0.6689, 0.9984], ["Ga", 0.3353, 0.1677, 0.0012], ["Ga", 0.5066, 0.5086, 0.0023], ["Ga", 0.667, 0.8374, 0.9993], ["Ga", 0.5012, 0.0012, 1.0], ["Ga", 0.6659, 0.334, 1.0], ["Ga", 0.8349, 0.6677, 0.9997], ["Ga", 0.8369, 0.1722, 0.9983], ["N", 0.166, 0.6678, 0.0128], ["N", 0.3346, 0.0015, 0.0141], ["N", 0.1667, 0.1687, 0.0132], ["N", 0.3344, 0.5031, 0.0138], ["N", 0.5008, 0.8343, 0.0139], ["N", 0.5007, 0.3369, 0.0143], ["N", 0.673, 0.6749, 0.014], ["N", 0.8333, 0.0037, 0.0132], ["N", 0.6689, 0.1677, 0.0132], ["N", 0.8339, 0.5021, 0.014], ["N", 0.0009, 0.8341, 0.0138], ["N", 0.9998, 0.3364, 0.0141], ["Ga", 0.1666, 0.6666, 0.0552], ["Ga", 0.3335, 0.9998, 0.056], ["Ga", 0.1665, 0.1668, 0.0557], ["Ga", 0.3333, 0.5009, 0.0558], ["Ga", 0.5001, 0.8332, 0.0556], ["Ga", 0.5004, 0.3336, 0.0561], ["Ga", 0.6684, 0.6686, 0.056], ["Ga", 0.8331, 0.0007, 0.0554], ["Ga", 0.6674, 0.1667, 0.0554], ["Ga", 0.8338, 0.5004, 0.0557], ["Ga", 0.0002, 0.8333, 0.0557], ["Ga", 0.9994, 0.3336, 0.0559], ["N", 0.0, 0.5, 0.0698], ["N", 0.1667, 0.8333, 0.0698], ["N", 0.0, 0.0, 0.0698], ["N", 0.1667, 0.3333, 0.0698], ["N", 0.3333, 0.6667, 0.0698], ["N", 0.3333, 0.1667, 0.0698], ["N", 0.5, 0.5, 0.0698], ["N", 0.6667, 0.8333, 0.0698], ["N", 0.5, 0.0, 0.0698], ["N", 0.6667, 0.3333, 0.0698], ["N", 0.8333, 0.6667, 0.0698], ["N", 0.8333, 0.1667, 0.0698], ["Ga", 0.0, 0.5, 0.1119], ["Ga", 0.1667, 0.8333, 0.1119], ["Ga", 0.0, 0.0, 0.1119], ["Ga", 0.1667, 0.3333, 0.1119], ["Ga", 0.3333, 0.6667, 0.1119], ["Ga", 0.3333, 0.1667, 0.1119], ["Ga", 0.5, 0.5, 0.1119], ["Ga", 0.6667, 0.8333, 0.1119], ["Ga", 0.5, 0.0, 0.1119], ["Ga", 0.6667, 0.3333, 0.1119], ["Ga", 0.8333, 0.6667, 0.1119], ["Ga", 0.8333, 0.1667, 0.1119], ["N", 0.1667, 0.6667, 0.1257], ["N", 0.3333, 1.0, 0.1257], ["N", 0.1667, 0.1667, 0.1257], ["N", 0.3333, 0.5, 0.1257], ["N", 0.5, 0.8333, 0.1257], ["N", 0.5, 0.3333, 0.1257], ["N", 0.6667, 0.6667, 0.1257], ["N", 0.8333, 1.0, 0.1257], ["N", 0.6667, 0.1667, 0.1257], ["N", 0.8333, 0.5, 0.1257], ["N", 0.0, 0.8333, 0.1257], ["N", 1.0, 0.3333, 0.1257], ["Ga", 0.1667, 0.6667, 0.1679], ["Ga", 0.3333, 1.0, 0.1679], ["Ga", 0.1667, 0.1667, 0.1679], ["Ga", 0.3333, 0.5, 0.1679], ["Ga", 0.5, 0.8333, 0.1679], ["Ga", 0.5, 0.3333, 0.1679], ["Ga", 0.6667, 0.6667, 0.1679], ["Ga", 0.8333, 1.0, 0.1679], ["Ga", 0.6667, 0.1667, 0.1679], ["Ga", 0.8333, 0.5, 0.1679], ["Ga", 0.0, 0.8333, 0.1679], ["Ga", 1.0, 0.3333, 0.1679], ["N", 0.0, 0.5, 0.1817], ["N", 0.1667, 0.8333, 0.1817], ["N", 0.0, 0.0, 0.1817], ["N", 0.1667, 0.3333, 0.1817], ["N", 0.3333, 0.6667, 0.1817], ["N", 0.3333, 0.1667, 0.1817], ["N", 0.5, 0.5, 0.1817], ["N", 0.6667, 0.8333, 0.1817], ["N", 0.5, 0.0, 0.1817], ["N", 0.6667, 0.3333, 0.1817], ["N", 0.8333, 0.6667, 0.1817], ["N", 0.8333, 0.1667, 0.1817], ["Ga", 0.0, 0.5, 0.2239], ["Ga", 0.1667, 0.8333, 0.2239], ["Ga", 0.0, 0.0, 0.2239], ["Ga", 0.1667, 0.3333, 0.2239], ["Ga", 0.3333, 0.6667, 0.2239], ["Ga", 0.3333, 0.1667, 0.2239], ["Ga", 0.5, 0.5, 0.2239], ["Ga", 0.6667, 0.8333, 0.2239], ["Ga", 0.5, 0.0, 0.2239], ["Ga", 0.6667, 0.3333, 0.2239], ["Ga", 0.8333, 0.6667, 0.2239], ["Ga", 0.8333, 0.1667, 0.2239], ["N", 0.1667, 0.6667, 0.2377], ["N", 0.3333, 1.0, 0.2377], ["N", 0.1667, 0.1667, 0.2377], ["N", 0.3333, 0.5, 0.2377], ["N", 0.5, 0.8333, 0.2377], ["N", 0.5, 0.3333, 0.2377], ["N", 0.6667, 0.6667, 0.2377], ["N", 0.8333, 1.0, 0.2377], ["N", 0.6667, 0.1667, 0.2377], ["N", 0.8333, 0.5, 0.2377], ["N", 0.0, 0.8333, 0.2377], ["N", 1.0, 0.3333, 0.2377], ["H", 0.3333, 1.0, 0.2597], ["H", 0.1667, 0.1667, 0.2597], ["H", 0.3333, 0.5, 0.2597], ["H", 0.5, 0.8333, 0.2597], ["H", 0.6667, 0.6667, 0.2597], ["H", 0.6667, 0.1667, 0.2597], ["H", 0.8333, 0.5, 0.2597], ["H", 0.0, 0.8333, 0.2597], ["H", 1.0, 0.3333, 0.2597], ["O", 0.9807, 0.983, 0.7922], ["O", 0.975, 0.9774, 0.9607], ["O", 0.8412, 0.6627, 0.6468], ["O", 0.6903, 0.5269, 0.6978], ["In", 0.9719, 0.269, 0.851], ["O", 0.1812, 0.8381, 0.7469], ["In", 0.1307, 0.2075, 0.7899], ["Hf", 0.151, 0.1577, 0.668], ["O", 0.443, 0.4425, 0.7405], ["O", 0.0373, 0.718, 0.8433], ["O", 0.8731, 0.1825, 0.9584], ["O", 0.6626, 0.9927, 0.6981], ["O", 0.7752, 0.4949, 0.8555], ["O", 0.2969, 0.6233, 0.6428], ["Hf", 0.1581, 0.6391, 0.6696], ["O", 0.3453, 0.6916, 0.9596], ["Hf", 0.3335, 0.4874, 0.6693], ["In", 0.6467, 0.1659, 0.7207], ["O", 0.0023, 0.4683, 0.8398], ["O", 0.4712, 0.1577, 0.6969], ["O", 0.8807, 0.381, 0.9076], ["O", 0.831, 0.3291, 0.7], ["O", 0.6937, 0.7435, 0.7521], ["Hf", 0.5802, 0.3836, 0.8727], ["In", 0.352, 0.3568, 0.9468], ["O", 0.839, 0.8431, 0.9147], ["O", 0.5962, 0.2334, 0.8943], ["In", 0.3782, 0.0844, 0.8408], ["Hf", 0.0442, 0.6407, 0.7472], ["In", 0.1839, 0.5926, 0.8148], ["O", 0.2448, 0.9678, 0.8086], ["O", 0.4901, 0.9761, 0.7385], ["O", 0.3069, 0.3109, 0.6918], ["Hf", 0.3496, 0.0066, 0.6683], ["O", 0.2999, 0.1321, 0.6433], ["O", 0.8372, 0.6621, 0.959], ["Hf", 0.9946, 0.8235, 0.6744], ["O", 0.4786, 0.4893, 0.8589], ["O", 0.3232, 0.8201, 0.6882], ["Hf", 0.9822, 0.2925, 0.7223], ["In", 0.6547, 0.668, 0.9306], ["O", 0.0007, 0.1775, 0.9082], ["O", 0.9814, 0.4811, 0.9591], ["O", 0.0074, 0.6598, 0.6944], ["O", 0.4895, 0.9921, 0.9606], ["O", 0.0712, 0.4765, 0.7421], ["O", 0.5455, 0.282, 0.8321], ["O", 0.9934, 0.9871, 0.6451], ["Hf", 0.6155, 0.0779, 0.8828], ["O", 0.3587, 0.1948, 0.8734], ["O", 0.663, 0.8475, 0.9581], ["O", 0.4866, 0.656, 0.6918], ["O", 0.1542, 0.5072, 0.8999], ["In", 0.4484, 0.4908, 0.8149], ["O", 0.6808, 0.9871, 0.9107], ["Hf", 0.0054, 0.836, 0.9337], ["O", 0.0742, 0.0239, 0.8524], ["In", 0.281, 0.4896, 0.7499], ["In", 0.6616, 0.6642, 0.6695], ["O", 0.5189, 0.5289, 0.9625], ["O", 0.8387, 0.8413, 0.6901], ["O", 0.598, 0.3238, 0.7425], ["In", 0.3407, 0.0216, 0.9356], ["O", 0.8567, 0.6032, 0.7496], ["O", 0.764, 0.3548, 0.796], ["O", 0.8518, 0.7281, 0.8097], ["Hf", 0.4722, 0.8171, 0.712], ["O", 0.1673, 0.4841, 0.6907], ["O", 0.3412, 0.2777, 0.8013], ["O", 0.6817, 0.8355, 0.6441], ["O", 0.3049, 0.3557, 0.9055], ["O", 0.1716, 0.3551, 0.9607], ["O", 0.3511, 0.794, 0.7962], ["O", 0.3467, 0.1801, 0.961], ["O", 0.1732, 0.3238, 0.8581], ["O", 0.6742, 0.3432, 0.9613], ["O", 0.6805, 0.3525, 0.6444], ["O", 0.1906, 0.3235, 0.6424], ["Hf", 0.7639, 0.8287, 0.7894], ["O", 0.0403, 0.6181, 0.7903], ["Hf", 0.8099, 0.4649, 0.6733], ["O", 0.159, 0.0075, 0.9124], ["O", 0.349, 0.6559, 0.8463], ["Hf", 0.0311, 0.3664, 0.9317], ["Hf", 0.7681, 0.1747, 0.7932], ["O", 0.9728, 0.6658, 0.9123], ["Hf", 0.8047, 0.0031, 0.6705], ["O", 0.1659, 0.8607, 0.9601], ["Hf", 0.3496, 0.948, 0.7697], ["Hf", 0.0483, 0.8859, 0.8236], ["Hf", 0.8582, 0.5458, 0.8162], ["Hf", 0.4993, 0.8334, 0.823], ["O", 0.1591, 0.8222, 0.6463], ["O", 0.5443, 0.101, 0.7906], ["O", 0.1639, 0.999, 0.6899], ["Hf", 0.3326, 0.5258, 0.8814], ["O", 0.4817, 0.673, 0.9081], ["O", 0.3578, 0.6924, 0.7419], ["O", 0.2646, 0.4756, 0.795], ["O", 0.7626, 0.1497, 0.8507], ["O", 0.4951, 0.5132, 0.6435], ["O", 0.4837, 0.9719, 0.8493], ["In", 0.9958, 0.5672, 0.8779], ["Hf", 0.1701, 0.1623, 0.8847], ["Hf", 0.5315, 0.2805, 0.7882], ["O", 0.1317, 0.2707, 0.7462], ["O", 0.4813, 0.0052, 0.6422], ["Hf", 0.8515, 0.02, 0.9336], ["O", 0.6595, 0.4997, 0.9104], ["O", 0.6239, 0.495, 0.7885], ["Hf", 0.4006, 0.2534, 0.7245], ["O", 0.6881, 0.9615, 0.7998], ["O", 0.3513, 0.1324, 0.7586], ["O", 0.8157, 0.1883, 0.7501], ["O", 0.828, 0.141, 0.6426], ["O", 0.4196, 0.9336, 0.9064], ["Hf", 0.6638, 0.5524, 0.743], ["O", 0.9898, 0.1567, 0.6917], ["Hf", 0.4852, 0.8344, 0.9348], ["O", 0.9857, 0.5108, 0.6456], ["O", 0.5819, 0.7097, 0.8127], ["O", 0.9644, 0.231, 0.8053], ["Hf", 0.8072, 0.4764, 0.9349]]}, "structure_after_r2scan": {"lattice_angstrom": [[9.567, 5.524, 0.0], [-9.567, 5.524, 0.0], [0.0, 0.0, 46.4]], "sites_fractional": [["Ga", 0.9955, 0.4973, 0.606], ["Ga", 0.1657, 0.8318, 0.6051], ["Ga", 0.9957, 0.9964, 0.6042], ["Ga", 0.1662, 0.332, 0.6033], ["Ga", 0.331, 0.6627, 0.6036], ["Ga", 0.3292, 0.1625, 0.6044], ["Ga", 0.4996, 0.4982, 0.604], ["Ga", 0.6666, 0.8323, 0.6047], ["Ga", 0.5, 0.9998, 0.604], ["Ga", 0.6648, 0.3305, 0.6059], ["Ga", 0.8332, 0.663, 0.6057], ["Ga", 0.831, 0.1639, 0.6049], ["N", 0.1632, 0.6643, 0.5915], ["N", 0.33, 0.9966, 0.5904], ["N", 0.1627, 0.163, 0.5905], ["N", 0.3332, 0.4979, 0.59], ["N", 0.4986, 0.8305, 0.5913], ["N", 0.4975, 0.3296, 0.5916], ["N", 0.6683, 0.6652, 0.5913], ["N", 0.832, 0.9977, 0.5902], ["N", 0.6663, 0.1667, 0.5908], ["N", 0.8316, 0.4981, 0.5912], ["N", 0.9986, 0.8305, 0.5917], ["N", 0.999, 0.3336, 0.5917], ["Ga", 0.1657, 0.6663, 0.5491], ["Ga", 0.3327, 0.9994, 0.5487], ["Ga", 0.1661, 0.166, 0.5486], ["Ga", 0.3335, 0.4998, 0.5483], ["Ga", 0.5001, 0.8332, 0.5489], ["Ga", 0.5, 0.3327, 0.5491], ["Ga", 0.6675, 0.6668, 0.549], ["Ga", 0.8333, 0.9999, 0.5486], ["Ga", 0.6668, 0.1672, 0.5489], ["Ga", 0.8331, 0.4998, 0.5492], ["Ga", 0.9998, 0.8328, 0.5491], ["Ga", 0.9996, 0.3337, 0.5492], ["N", 0.0, 0.5, 0.5349], ["N", 0.1667, 0.8333, 0.5349], ["N", 0.0, 0.0, 0.5349], ["N", 0.1667, 0.3333, 0.5349], ["N", 0.3333, 0.6667, 0.5349], ["N", 0.3333, 0.1667, 0.5349], ["N", 0.5, 0.5, 0.5349], ["N", 0.6667, 0.8333, 0.5349], ["N", 0.5, 0.0, 0.5349], ["N", 0.6667, 0.3333, 0.5349], ["N", 0.8333, 0.6667, 0.5349], ["N", 0.8333, 0.1667, 0.5349], ["Ga", 0.0, 0.5, 0.4927], ["Ga", 0.1667, 0.8333, 0.4927], ["Ga", 0.0, 0.0, 0.4927], ["Ga", 0.1667, 0.3333, 0.4927], ["Ga", 0.3333, 0.6667, 0.4927], ["Ga", 0.3333, 0.1667, 0.4927], ["Ga", 0.5, 0.5, 0.4927], ["Ga", 0.6667, 0.8333, 0.4927], ["Ga", 0.5, 0.0, 0.4927], ["Ga", 0.6667, 0.3333, 0.4927], ["Ga", 0.8333, 0.6667, 0.4927], ["Ga", 0.8333, 0.1667, 0.4927], ["N", 0.1667, 0.6667, 0.4789], ["N", 0.3333, 1.0, 0.4789], ["N", 0.1667, 0.1667, 0.4789], ["N", 0.3333, 0.5, 0.4789], ["N", 0.5, 0.8333, 0.4789], ["N", 0.5, 0.3333, 0.4789], ["N", 0.6667, 0.6667, 0.4789], ["N", 0.8333, 1.0, 0.4789], ["N", 0.6667, 0.1667, 0.4789], ["N", 0.8333, 0.5, 0.4789], ["N", 0.0, 0.8333, 0.4789], ["N", 1.0, 0.3333, 0.4789], ["Ga", 0.1667, 0.6667, 0.4368], ["Ga", 0.3333, 1.0, 0.4368], ["Ga", 0.1667, 0.1667, 0.4368], ["Ga", 0.3333, 0.5, 0.4368], ["Ga", 0.5, 0.8333, 0.4368], ["Ga", 0.5, 0.3333, 0.4368], ["Ga", 0.6667, 0.6667, 0.4368], ["Ga", 0.8333, 1.0, 0.4368], ["Ga", 0.6667, 0.1667, 0.4368], ["Ga", 0.8333, 0.5, 0.4368], ["Ga", 0.0, 0.8333, 0.4368], ["Ga", 1.0, 0.3333, 0.4368], ["N", 0.0, 0.5, 0.423], ["N", 0.1667, 0.8333, 0.423], ["N", 0.0, 0.0, 0.423], ["N", 0.1667, 0.3333, 0.423], ["N", 0.3333, 0.6667, 0.423], ["N", 0.3333, 0.1667, 0.423], ["N", 0.5, 0.5, 0.423], ["N", 0.6667, 0.8333, 0.423], ["N", 0.5, 0.0, 0.423], ["N", 0.6667, 0.3333, 0.423], ["N", 0.8333, 0.6667, 0.423], ["N", 0.8333, 0.1667, 0.423], ["Ga", 0.0, 0.5, 0.3808], ["Ga", 0.1667, 0.8333, 0.3808], ["Ga", 0.0, 0.0, 0.3808], ["Ga", 0.1667, 0.3333, 0.3808], ["Ga", 0.3333, 0.6667, 0.3808], ["Ga", 0.3333, 0.1667, 0.3808], ["Ga", 0.5, 0.5, 0.3808], ["Ga", 0.6667, 0.8333, 0.3808], ["Ga", 0.5, 0.0, 0.3808], ["Ga", 0.6667, 0.3333, 0.3808], ["Ga", 0.8333, 0.6667, 0.3808], ["Ga", 0.8333, 0.1667, 0.3808], ["N", 0.1667, 0.6667, 0.367], ["N", 0.3333, 1.0, 0.367], ["N", 0.1667, 0.1667, 0.367], ["N", 0.3333, 0.5, 0.367], ["N", 0.5, 0.8333, 0.367], ["N", 0.5, 0.3333, 0.367], ["N", 0.6667, 0.6667, 0.367], ["N", 0.8333, 1.0, 0.367], ["N", 0.6667, 0.1667, 0.367], ["N", 0.8333, 0.5, 0.367], ["N", 0.0, 0.8333, 0.367], ["N", 1.0, 0.3333, 0.367], ["H", 0.3333, 1.0, 0.345], ["H", 0.1667, 0.1667, 0.345], ["H", 0.3333, 0.5, 0.345], ["H", 0.5, 0.8333, 0.345], ["H", 0.6667, 0.6667, 0.345], ["H", 0.6667, 0.1667, 0.345], ["H", 0.8333, 0.5, 0.345], ["H", 0.0, 0.8333, 0.345], ["H", 1.0, 0.3333, 0.345], ["Ga", 0.9992, 0.5013, 0.9995], ["Ga", 0.1692, 0.8364, 0.9997], ["Ga", 0.9996, 0.9999, 0.0001], ["Ga", 0.1663, 0.3358, 0.001], ["Ga", 0.3346, 0.6691, 0.999], ["Ga", 0.3362, 0.1683, 0.0012], ["Ga", 0.5069, 0.508, 0.0013], ["Ga", 0.6675, 0.8376, 0.9993], ["Ga", 0.5018, 0.001, 0.0001], ["Ga", 0.6666, 0.3341, 0.9997], ["Ga", 0.8355, 0.6675, 0.9996], ["Ga", 0.8373, 0.171, 0.9987], ["N", 0.1668, 0.668, 0.0129], ["N", 0.3355, 0.002, 0.0141], ["N", 0.1669, 0.1675, 0.0134], ["N", 0.3356, 0.5027, 0.0137], ["N", 0.5018, 0.8345, 0.014], ["N", 0.5019, 0.3374, 0.0141], ["N", 0.6729, 0.6743, 0.0135], ["N", 0.8339, 0.0031, 0.0134], ["N", 0.6697, 0.1682, 0.0131], ["N", 0.8341, 0.5019, 0.0139], ["N", 0.0012, 0.834, 0.0137], ["N", 0.0008, 0.3363, 0.0139], ["Ga", 0.1667, 0.6667, 0.0553], ["Ga", 0.3337, 0.9999, 0.056], ["Ga", 0.1665, 0.1666, 0.0558], ["Ga", 0.3336, 0.5008, 0.0558], ["Ga", 0.5004, 0.8334, 0.0557], ["Ga", 0.5006, 0.3339, 0.056], ["Ga", 0.6682, 0.6684, 0.0558], ["Ga", 0.833, 0.0005, 0.0555], ["Ga", 0.6674, 0.1668, 0.0554], ["Ga", 0.8336, 0.5004, 0.0557], ["Ga", 0.0001, 0.8331, 0.0557], ["Ga", 0.9996, 0.3336, 0.0558], ["N", 0.0, 0.5, 0.0698], ["N", 0.1667, 0.8333, 0.0698], ["N", 0.0, 0.0, 0.0698], ["N", 0.1667, 0.3333, 0.0698], ["N", 0.3333, 0.6667, 0.0698], ["N", 0.3333, 0.1667, 0.0698], ["N", 0.5, 0.5, 0.0698], ["N", 0.6667, 0.8333, 0.0698], ["N", 0.5, 0.0, 0.0698], ["N", 0.6667, 0.3333, 0.0698], ["N", 0.8333, 0.6667, 0.0698], ["N", 0.8333, 0.1667, 0.0698], ["Ga", 0.0, 0.5, 0.1119], ["Ga", 0.1667, 0.8333, 0.1119], ["Ga", 0.0, 0.0, 0.1119], ["Ga", 0.1667, 0.3333, 0.1119], ["Ga", 0.3333, 0.6667, 0.1119], ["Ga", 0.3333, 0.1667, 0.1119], ["Ga", 0.5, 0.5, 0.1119], ["Ga", 0.6667, 0.8333, 0.1119], ["Ga", 0.5, 0.0, 0.1119], ["Ga", 0.6667, 0.3333, 0.1119], ["Ga", 0.8333, 0.6667, 0.1119], ["Ga", 0.8333, 0.1667, 0.1119], ["N", 0.1667, 0.6667, 0.1257], ["N", 0.3333, 1.0, 0.1257], ["N", 0.1667, 0.1667, 0.1257], ["N", 0.3333, 0.5, 0.1257], ["N", 0.5, 0.8333, 0.1257], ["N", 0.5, 0.3333, 0.1257], ["N", 0.6667, 0.6667, 0.1257], ["N", 0.8333, 1.0, 0.1257], ["N", 0.6667, 0.1667, 0.1257], ["N", 0.8333, 0.5, 0.1257], ["N", 0.0, 0.8333, 0.1257], ["N", 1.0, 0.3333, 0.1257], ["Ga", 0.1667, 0.6667, 0.1679], ["Ga", 0.3333, 1.0, 0.1679], ["Ga", 0.1667, 0.1667, 0.1679], ["Ga", 0.3333, 0.5, 0.1679], ["Ga", 0.5, 0.8333, 0.1679], ["Ga", 0.5, 0.3333, 0.1679], ["Ga", 0.6667, 0.6667, 0.1679], ["Ga", 0.8333, 1.0, 0.1679], ["Ga", 0.6667, 0.1667, 0.1679], ["Ga", 0.8333, 0.5, 0.1679], ["Ga", 0.0, 0.8333, 0.1679], ["Ga", 1.0, 0.3333, 0.1679], ["N", 0.0, 0.5, 0.1817], ["N", 0.1667, 0.8333, 0.1817], ["N", 0.0, 0.0, 0.1817], ["N", 0.1667, 0.3333, 0.1817], ["N", 0.3333, 0.6667, 0.1817], ["N", 0.3333, 0.1667, 0.1817], ["N", 0.5, 0.5, 0.1817], ["N", 0.6667, 0.8333, 0.1817], ["N", 0.5, 0.0, 0.1817], ["N", 0.6667, 0.3333, 0.1817], ["N", 0.8333, 0.6667, 0.1817], ["N", 0.8333, 0.1667, 0.1817], ["Ga", 0.0, 0.5, 0.2239], ["Ga", 0.1667, 0.8333, 0.2239], ["Ga", 0.0, 0.0, 0.2239], ["Ga", 0.1667, 0.3333, 0.2239], ["Ga", 0.3333, 0.6667, 0.2239], ["Ga", 0.3333, 0.1667, 0.2239], ["Ga", 0.5, 0.5, 0.2239], ["Ga", 0.6667, 0.8333, 0.2239], ["Ga", 0.5, 0.0, 0.2239], ["Ga", 0.6667, 0.3333, 0.2239], ["Ga", 0.8333, 0.6667, 0.2239], ["Ga", 0.8333, 0.1667, 0.2239], ["N", 0.1667, 0.6667, 0.2377], ["N", 0.3333, 1.0, 0.2377], ["N", 0.1667, 0.1667, 0.2377], ["N", 0.3333, 0.5, 0.2377], ["N", 0.5, 0.8333, 0.2377], ["N", 0.5, 0.3333, 0.2377], ["N", 0.6667, 0.6667, 0.2377], ["N", 0.8333, 1.0, 0.2377], ["N", 0.6667, 0.1667, 0.2377], ["N", 0.8333, 0.5, 0.2377], ["N", 0.0, 0.8333, 0.2377], ["N", 1.0, 0.3333, 0.2377], ["H", 0.3333, 1.0, 0.2597], ["H", 0.1667, 0.1667, 0.2597], ["H", 0.3333, 0.5, 0.2597], ["H", 0.5, 0.8333, 0.2597], ["H", 0.6667, 0.6667, 0.2597], ["H", 0.6667, 0.1667, 0.2597], ["H", 0.8333, 0.5, 0.2597], ["H", 0.0, 0.8333, 0.2597], ["H", 1.0, 0.3333, 0.2597], ["O", 0.9646, 0.9952, 0.7917], ["O", 0.9727, 0.9748, 0.9608], ["O", 0.843, 0.6644, 0.6469], ["O", 0.6934, 0.5283, 0.6985], ["In", 0.9701, 0.2756, 0.8594], ["O", 0.1595, 0.8138, 0.7476], ["In", 0.1199, 0.2183, 0.7924], ["Hf", 0.1462, 0.1591, 0.6684], ["O", 0.4325, 0.4354, 0.741], ["O", 0.0001, 0.711, 0.8376], ["O", 0.8706, 0.1764, 0.9589], ["O", 0.6628, 0.9927, 0.7003], ["O", 0.7497, 0.4872, 0.8498], ["O", 0.2975, 0.6266, 0.6429], ["Hf", 0.1628, 0.6449, 0.6704], ["O", 0.348, 0.6886, 0.9602], ["Hf", 0.3362, 0.4912, 0.6693], ["In", 0.638, 0.1622, 0.724], ["O", 0.0257, 0.4778, 0.8489], ["O", 0.4665, 0.1535, 0.6977], ["O", 0.8858, 0.3832, 0.9064], ["O", 0.8221, 0.3243, 0.7024], ["O", 0.6834, 0.7435, 0.7489], ["Hf", 0.5551, 0.3679, 0.8718], ["In", 0.3489, 0.3542, 0.945], ["O", 0.8391, 0.8414, 0.9145], ["O", 0.5832, 0.2273, 0.8953], ["In", 0.377, 0.0642, 0.8364], ["Hf", 0.0189, 0.6196, 0.7471], ["In", 0.1629, 0.5762, 0.8158], ["O", 0.2184, 0.9592, 0.807], ["O", 0.4818, 0.9699, 0.7406], ["O", 0.3025, 0.3122, 0.692], ["Hf", 0.3492, 0.0077, 0.6682], ["O", 0.298, 0.1336, 0.6437], ["O", 0.8389, 0.6601, 0.9588], ["Hf", 0.9947, 0.8245, 0.6748], ["O", 0.4776, 0.4887, 0.8558], ["O", 0.3252, 0.8241, 0.6893], ["Hf", 0.958, 0.2664, 0.7268], ["In", 0.6554, 0.6616, 0.9291], ["O", 0.9956, 0.1764, 0.9066], ["O", 0.9807, 0.4811, 0.9595], ["O", 0.0018, 0.6554, 0.6953], ["O", 0.489, 0.9881, 0.9607], ["O", 0.0567, 0.4631, 0.7409], ["O", 0.5312, 0.2745, 0.8317], ["O", 0.9928, 0.9882, 0.6453], ["Hf", 0.6038, 0.0727, 0.8838], ["O", 0.3435, 0.1653, 0.8691], ["O", 0.6636, 0.8475, 0.958], ["O", 0.4923, 0.6584, 0.692], ["O", 0.1803, 0.4835, 0.9069], ["In", 0.4368, 0.4901, 0.8127], ["O", 0.6808, 0.9891, 0.9104], ["Hf", 0.0065, 0.8358, 0.9338], ["O", 0.0509, 0.0166, 0.8534], ["In", 0.2672, 0.4836, 0.7479], ["In", 0.6644, 0.6651, 0.6693], ["O", 0.5191, 0.5245, 0.9613], ["O", 0.8398, 0.8428, 0.6902], ["O", 0.5844, 0.318, 0.7428], ["In", 0.3421, 0.0213, 0.9362], ["O", 0.8354, 0.5911, 0.7556], ["O", 0.7393, 0.3427, 0.7951], ["O", 0.8287, 0.7393, 0.8064], ["Hf", 0.472, 0.8146, 0.7135], ["O", 0.1925, 0.5105, 0.6929], ["O", 0.3311, 0.2768, 0.7997], ["O", 0.6819, 0.8366, 0.6443], ["O", 0.3497, 0.3502, 0.9017], ["O", 0.1688, 0.3437, 0.9608], ["O", 0.3228, 0.7834, 0.7979], ["O", 0.3468, 0.1799, 0.9611], ["O", 0.1755, 0.32, 0.8594], ["O", 0.6761, 0.3435, 0.961], ["O", 0.6817, 0.3521, 0.6449], ["O", 0.1873, 0.326, 0.643], ["Hf", 0.749, 0.8405, 0.7858], ["O", 0.0127, 0.5857, 0.7899], ["Hf", 0.8115, 0.4605, 0.674], ["O", 0.1594, 0.0103, 0.9134], ["O", 0.3454, 0.645, 0.8459], ["Hf", 0.028, 0.3623, 0.9329], ["Hf", 0.7602, 0.1758, 0.8026], ["O", 0.9755, 0.6684, 0.9113], ["Hf", 0.8005, 0.0032, 0.6712], ["O", 0.1654, 0.8586, 0.9603], ["Hf", 0.3288, 0.9344, 0.7696], ["Hf", 0.0256, 0.8914, 0.8219], ["Hf", 0.8224, 0.5492, 0.8085], ["Hf", 0.4794, 0.8188, 0.822], ["O", 0.1594, 0.8241, 0.6467], ["O", 0.5096, 0.0839, 0.7948], ["O", 0.1627, 0.0019, 0.6905], ["Hf", 0.3361, 0.5192, 0.8809], ["O", 0.4868, 0.6719, 0.9075], ["O", 0.3656, 0.6917, 0.7441], ["O", 0.2467, 0.4673, 0.7938], ["O", 0.7561, 0.1618, 0.8504], ["O", 0.4976, 0.5149, 0.6435], ["O", 0.4805, 0.9589, 0.8502], ["In", 0.9401, 0.5714, 0.873], ["Hf", 0.1718, 0.1555, 0.8832], ["Hf", 0.5143, 0.2714, 0.7879], ["O", 0.1191, 0.262, 0.7474], ["O", 0.4817, 0.0056, 0.6425], ["Hf", 0.8493, 0.0169, 0.9332], ["O", 0.6724, 0.502, 0.9074], ["O", 0.6139, 0.4908, 0.7887], ["Hf", 0.3871, 0.2437, 0.7243], ["O", 0.6729, 0.9628, 0.8018], ["O", 0.3361, 0.1195, 0.7575], ["O", 0.8019, 0.1752, 0.7549], ["O", 0.8276, 0.1429, 0.6433], ["O", 0.417, 0.9287, 0.9069], ["Hf", 0.6495, 0.5502, 0.7419], ["O", 0.9837, 0.1531, 0.6929], ["Hf", 0.4852, 0.8284, 0.935], ["O", 0.9875, 0.5101, 0.6467], ["O", 0.5648, 0.7063, 0.8071], ["O", 0.9603, 0.2449, 0.8105], ["Hf", 0.8096, 0.4754, 0.9345]]}, "definitions": "The barrier for holes is the channel's valence edge less the insulator's, and that for electrons is the insulator's conduction edge less the channel's. By our own rule, the glass's valence edge passes over one filled level for every 20 anions, which in oxides usually puts it 0.2 to 0.7 eV under the highest, and with nitrogen can put it further. Its conduction edge passes over up to as many empty levels that are spread over fewer than ten atoms.", "run_times": ["r²SCAN and HSE06 on the channel's crystal (4 atoms): 11 s on 16 vCPUs (Intel Xeon).", "melt, quench and vibrations of the glass with PET-MAD, 6 runs (114 atoms): 968 to 2,428 s each on 4 vCPUs (AMD EPYC, Intel Xeon).", "r²SCAN relaxation of the glass in the DFT code, 6 runs (114 atoms): 215 to 693 s each on 16 vCPUs (AMD EPYC, Intel Xeon).", "levels of the glass in the DFT code, once with HSE06 and twice with dielectric-dependent PBE0, 6 runs (114 atoms): 600 to 2,078 s each on 16 vCPUs (AMD EPYC, Intel Xeon).", "melt and quench of the insulator on the channel with PET-MAD, 10 runs (291 atoms): 812 to 2,088 s each on 16 vCPUs (AMD EPYC, Intel Xeon).", "r²SCAN relaxation of the stack in the DFT code, 10 runs (381 atoms): 445 to 1,617 s each on 16 vCPUs (AMD EPYC, Intel Xeon)."]}